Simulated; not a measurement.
{"formula": "CsBaHgF6", "space_group": "Imma", "property": "relaxed structure and formation energy", "method": {"name": "r²SCAN", "program": "dft", "known_error": "On oxides and halides in our tests, it missed measured formation enthalpies by 0.07 eV per atom and volumes by 1% on average. Its competing phases and elements may have used any of our builds. Put on one zero, their energies agreed within 0.13 meV per atom in nine of ten, but about one magnetic run in fifty ended in another state."}, "notes": ["A learned potential took the relaxation's first steps, and DFT finished it. No distortion of lower symmetry was looked for, except any that an order of spins or orbitals brings, so the crystal may be unstable against one.", "The values with spin–orbit coupling rest on a further run, with no atom moved and the spins started along c. All the others leave it out.", "The hull is built from a list of measured and predicted phases of these elements, in the same method. Most of those were relaxed by a learned potential and then loosely by DFT, which in a few left the potential's cell as it was.", "A label such as F1 counts that element's sites, in the structure's order.", "The formation energy is relative to bcc Cs, bcc Ba, solid Hg and F₂ molecules.", "Our list of phases has no other structure of this formula, so none was compared.", "r²SCAN can choose the wrong magnetic order, or give one to a crystal that really has none."], "values": {"formation_energy_eV_per_atom": -2.65, "energy_above_hull_meV_per_atom": 29, "cohesive_energy_eV_per_atom": 3.59, "band_gap_eV": 0.99, "gap_is_direct": true, "least_direct_gap_eV": 0.99, "density_g_per_cm3": 5.08, "volume_Å3_per_atom": 21.22, "magnetic_order": "antiferromagnetic", "kind_of_order_is_decided_in_this_method": true, "net_moment_μB_per_formula_unit": 0.0, "formation_energy_with_spin_orbit_eV_per_atom": -2.655, "band_gap_with_spin_orbit_eV": 0.95, "dimensions_of_bonding": 3, "is_polar": false, "nearest_neighbours_Å": {"Hg–F": 2.08, "Ba–F": 2.54, "Cs–F": 2.94}, "neighbours": {"Cs": "9 F (1 at 2.94, 4 at 3.24 and 4 at 3.26 Å)", "Ba": "8 F (2 at 2.54, 2 at 2.64 and 4 at 2.81 Å)", "Hg": "6 F (4 at 2.08 and 2 at 2.38 Å)", "F1": "2 Hg at 2.38 Å (125° apart) and 2 Ba at 2.64 Å", "F2": "2 Ba at 2.54 Å (110° apart) and 1 Cs at 2.94 Å", "F3": "1 Hg at 2.08 Å, 1 Ba at 2.81 Å and 2 Cs at 3.24 and 3.26 Å"}, "lowest_mixture_of_other_formulas": [{"formula": "CsHgF4", "space_group": "C2/c", "share_of_atoms": 0.667, "formation_energy_eV_per_atom": -1.927, "structure_is_from": "Alexandria"}, {"formula": "BaF2", "space_group": "Fm-3m", "share_of_atoms": 0.333, "formation_energy_eV_per_atom": -4.183, "structure_is_from": "the Materials Project"}], "energy_above_that_mixture_meV_per_atom": 29}, "structure": {"cell": {"a": 8.315, "b": 8.453, "c": 10.872}, "sites": [["Cs", "4e", 0, 0.25, 0.655], ["Ba", "4c", 0.25, 0.25, 0.25], ["Hg", "4a", 0, 0, 0], ["F", "4e", 0, 0.25, 0.1005], ["F", "4e", 0, 0.25, 0.3849], ["F", "16j", 0.1759, 0.0381, 0.8666]], "relaxed_in": "r²SCAN", "before_relaxation": {"source": "a calculated one from the Alexandria database", "space_group": "Imma", "cell": {"a": 8.404, "b": 8.62, "c": 11.067}, "sites": [["Cs", "4e", 0, 0.25, 0.6504], ["Ba", "4c", 0.25, 0.25, 0.25], ["Hg", "4a", 0, 0, 0], ["F", "4e", 0, 0.25, 0.099], ["F", "4e", 0, 0.25, 0.3841], ["F", "16j", 0.1781, 0.0372, 0.8661]]}}, "notes_on_the_results": {"notes": ["Through its 8 F, Ba shares edges with 2 Ba and 4 Hg. Through its 6 F, Hg shares edges with 4 Ba, and corners with 2 Hg (Hg–F–Hg 125°). That count leaves out Cs.", "The band gap is direct, at the zone-boundary point k = (0, 0.5, 0.5). Here k is in the reciprocal axes of the conventional cell.", "At its size, the gap in r²SCAN is typically 20 to 40% too narrow, by our tests, and can be under half the real one."]}, "run_times": {"relaxation_and_ground_state": ["The learned potential PET-MAD, first guess at the structure, which DFT may not use (18 atoms): 13 s on 4 vCPUs (AMD EPYC).", "r²SCAN single point, 3 runs (18 atoms): from 27 s (4×4×4 k-mesh, spin-polarised, light settings) to 35 s (3×3×3 k-mesh, spin-polarised) on 4 vCPUs (Intel Xeon), summing to 94 s.", "r²SCAN single point, 10 runs (spin-polarised): from 11 s (18 atoms, 72 k-points, light settings) to 33 s (36 atoms, 32 k-points, light settings) on 16 vCPUs, summing to 3.0 min.", "r²SCAN relaxation (18 atoms, 4×4×4 k-mesh, spin-polarised, 7 steps): 32 s on 16 vCPUs (Intel Xeon).", "r²SCAN single point with band energies, 3 runs (18 atoms, spin-polarised): from 15 s (16 k-points, bands at 13 k-points) to 72 s (5×5×5 k-mesh, bands at 73 k-points) on 16 vCPUs (Intel Xeon), summing to 2.0 min.", "r²SCAN+SOC single point with band energies (18 atoms, 16 k-points, bands at 13 k-points): 35 s on 16 vCPUs (Intel Xeon).", "Together these used 1.8 vCPU-hours."]}}